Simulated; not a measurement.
{"step": "C2H4* → CH2CH* + H*", "face": "D0₂₃-ZrAl₃(110)", "about": "Part of a network of reactions for the thermal atomic layer deposition of ZrAl3 on itself. The slab was cut from the crystal at rev-vdW-DF2's lattice (a = 4.007, c = 17.296 Å), and is 8.6 Å thick, with its lowest 57% of atoms held and Al outermost. In rev-vdW-DF2 it had the lowest surface energy of 26 endings of 5 low-index faces that aren't polar, each in its smallest cell, at chemical potentials midway between those of the film's equilibria with its two neighbouring solids. In rev-vdW-DF2's tests of this slab with Cl, CO and an adatom, a finer k-mesh than the energies' moved an energy of adsorption by up to 0.03 eV (1.9%), a wider cell (where the site was the same) by 0.01 eV (0.7%), and more held layers by 0.05 eV (3.6%), where the percentages are of those energies' mean size. The film is taken to be this form of the crystal, though it may grow in another, or be amorphous.", "method": "Plane-wave PAW DFT in our DFT code. rev-vdW-DF2 made the structures and vibrations, from starts that learned potentials proposed, and r²SCAN+rVV10, optB88-vdW and RPBE are single points on those structures. optB88-vdW is close kin to rev-vdW-DF2, so their agreement shows little, and RPBE has no dispersion, so it binds large fragments too weakly. A star marks what is adsorbed. Each fragment is alone in its cell on a clean face, where a film that grows is crowded and rough. Energies are electronic, with no zero-point energy unless they say so. The slab is Al66Zr18, with its lowest 48 atoms held, in a cell of 1.47 nm² by 25 Å, with a dipole correction. Its k-mesh is 2×2 shifted for structures and 3×3 shifted for energies, which are extrapolated from a Gaussian smearing of 0.2 eV. Each energy had a search for lower electronic states. rev-vdW-DF2's also tested for a magnet, and the other methods have spin only where it found one. Wavenumbers are with the slab held still, so by the reduced mass the stretch of a bond to one of its atoms is too low, by up to about half where that atom is much the lighter. Reactants and products are each at their lowest found, and apart, from runs that aren't among those timed here. Free molecules and solids were relaxed in rev-vdW-DF2 too, in cells and meshes of their own, and each method has one cutoff for them and the slab. Atoms count as bonded within 1.22 times the sum of their covalent radii plus 0.1 Å, and hollows of different stacking aren't told apart.", "search": "The learned potential PET-MAD began 18 scans and 40 guesses with the bonds half made, and refined the lowest, which it also tried at 24 other places. Another learned potential climbed from 32 copies of the lowest tops. DFT tried 3 of the lowest paths, and a lower one may exist. Moves between sites and conformers are taken to be faster than the step. One calculator jumped between all these structures, which is the likely cause of any warning on its trajectory's energy.", "known_errors": ["Against 15 barriers of small molecules on Ru, Rh, Ir and NiAl, derived from measurements (three are those of functionals that match molecular beams, one of them RPBE), the mean absolute error was 0.41 eV (46% of the mean size) in rev-vdW-DF2, 0.50 (55%) in r²SCAN+rVV10, 0.35 (39%) in optB88-vdW and 0.16 (18%) in RPBE. On average rev-vdW-DF2 put the 7 from the gas 0.56 eV (77%) too low, the 5 splittings on the surface 0.29 eV (31%) too low and the 3 recombinations 0.28 eV (22%) too high. In rev-vdW-DF2, 29 differences between them of over 0.2 eV (0.87 on average) were 58% off, and 86% had the right sign. So rev-vdW-DF2 missed our pass mark (0.2 eV and 25%, with differences under 50% off and 85% right in sign). RPBE met it. Trends between faces are barely tested. No measured case had a halogen, a precursor or a large ligand, or was on Mo or a silicide.", "A random 162 steps were searched again on PET-MAD alone, about three times as hard and from another seed. In rev-vdW-DF2 its top was over 0.1 eV lower (about 14% of a typical barrier) in 24, and that much higher in 11. Only 10 of the lower ones were converged saddles that lead to the products, and those were at most 0.5 eV lower.", "As a test of the program alone, VASP made r²SCAN+rVV10 single points on the same structures for 1099 steps of smaller fragments without spin. Its barriers differed from our DFT code's by a mean 0.004 eV (0.6% of their mean size), and by at most 0.03."], "outcome": "The top is a saddle that was converged on DFT's forces, with a negative curvature along its mode. DFT relaxations from its two sides gave the structures before and after it. Those could stop at 0.05 eV/Å, so either may be a shelf and no true minimum.", "top_above_the_reactants_eV": {"rev-vdW-DF2": 1.25, "r²SCAN+rVV10": 1.25, "optB88-vdW": 1.3, "RPBE": 1.33, "range": "0.08 eV, 6% of their mean size (0.05 eV without RPBE)"}, "top_above_the_free_molecule_eV": {"rev-vdW-DF2": 0.22, "r²SCAN+rVV10": 0.18, "optB88-vdW": 0.22, "RPBE": 0.78, "range": "0.60 eV, 171% of their mean size (0.04 eV without RPBE)", "signs": "agree"}, "reaction_energy_eV": {"rev-vdW-DF2": 0.28, "r²SCAN+rVV10": 0.21, "optB88-vdW": 0.31, "RPBE": 0.34, "range": "0.13 eV, 46% of their mean size (0.10 eV without RPBE)", "signs": "agree"}, "rates": {"about": "By transition-state theory, at kT/h over the highest in free energy of the top and the two sides, with no tunnelling, diffusion or count of equivalent paths. Where two fragments meet, a constant is per site, and is to be multiplied by both coverages. The adsorbate's atoms vibrate harmonically on a rigid slab, with imaginary modes and those under 50 cm⁻¹ raised to that, which understates the entropy of what is loosely bound.", "°C": [200, 300, 400], "forward": {"rev-vdW-DF2_zero_point_change_to_the_top_eV": -0.16, "rev-vdW-DF2_prefactor_over_the_top_at_300_°C_per_s": "4.8e+12", "log10_rate_constant_per_s": {"rev-vdW-DF2": [1.1, 3.2, 4.6], "r²SCAN+rVV10": [1.0, 3.1, 4.6], "optB88-vdW": [0.5, 2.7, 4.2], "RPBE": [0.2, 2.5, 4.0], "range": [0.9, 0.7, 0.6], "range_without_RPBE": [0.6, 0.5, 0.4]}}, "backward": {"rev-vdW-DF2_zero_point_change_to_the_top_eV": -0.03, "rev-vdW-DF2_prefactor_over_the_top_at_300_°C_per_s": "4.4e+12", "log10_rate_constant_per_s": {"rev-vdW-DF2": [2.6, 4.4, 5.6], "r²SCAN+rVV10": [1.9, 3.8, 5.1], "optB88-vdW": [2.5, 4.3, 5.6], "RPBE": [2.5, 4.3, 5.5], "range": [0.7, 0.6, 0.5], "range_without_RPBE": [0.7, 0.6, 0.5]}}, "from_the_gas": {"about": "Of an ideal gas that is trapped at every collision, and then either leaves or takes this step, on 15 sites a nm².", "collisions_per_site_and_s_at_10_Pa": [15000.0, 14000.0, 13000.0], "log10_chance_per_collision": {"rev-vdW-DF2": [-5.0, -4.7, -4.5], "r²SCAN+rVV10": [-4.6, -4.4, -4.2], "optB88-vdW": [-5.0, -4.8, -4.5], "RPBE": [-11.0, -9.7, -8.7], "range": [6.4, 5.3, 4.5], "range_without_RPBE": [0.4, 0.4, 0.3]}}}, "in_rev-vdW-DF2": {"apart": {"C2H4*": "C to 1 Al (×2)", "CH2CH*": "C to 2 Al; C to 1 Al", "H*": "H to 2 Al"}, "along_the_path": {"before": {"eV_against_the_top_on_the_structures_mesh": -0.85, "parting_C4–H6_Å": 1.13, "bonded": "C to 1 Al; C to 1 Al and 1 Zr; H to 1 Zr"}, "top": {"eV_against_the_top_on_the_structures_mesh": 0.0, "parting_C4–H6_Å": 1.57, "bonded": "C to 1 Al; C to 2 Al; H to 1 Zr"}, "after": {"eV_against_the_top_on_the_structures_mesh": -0.33, "parting_C4–H6_Å": 2.5, "bonded": "C to 1 Al (×2); H to 1 Al and 1 Zr"}}, "at_the_top": {"bonds_to_the_slab_Å": {"C1–Al(s)": [2.11], "C4–Al(s)": [2.01, 2.49], "H6–Zr(s)": [2.05]}, "own_bonds_Å": {"C1–H2": 1.1, "C1–H3": 1.1, "C1–C4": 1.43, "C4–H5": 1.1}, "bader_charge_e": -1.51, "bader_charges_e": {"C1": -0.49, "H2": 0.03, "H3": 0.01, "C4": -0.64, "H5": 0.04, "H6": -0.46}, "work_function_eV": {"clean": 4.21, "with_it": 4.12}, "d_band_centre_of_the_bonded_atoms_when_clean_eV": 1.24, "largest_move_of_a_slab_atom_Å": 0.2, "wavenumbers_cm-1": "602i 143 212 244 441 471 557 672 837 938 974 1105 1189 1280 1416 2973 2986 3059", "structure_Å": "C1 0.00 0.00 2.12; H2 0.85 -0.69 2.14; H3 -0.75 -0.19 2.90; C4 0.25 1.35 1.70; H5 -0.28 2.15 2.24; H6 -0.66 1.63 0.45; Al(s) -0.64 -0.38 0.15; Al(s) 1.46 1.78 0.15; Zr(s) -1.13 2.18 -1.46"}}, "notes": ["No barrier was sought between the gas and its adsorbed state."], "run_times": ["a search for a fragment's poses with the learned potential PET-MAD (90 atoms): 167 s on 16 vCPUs (AMD EPYC).", "a search for a step's saddles with the learned potential PET-MAD (90 atoms): 561 s on 16 vCPUs (AMD EPYC).", "rev-vdW-DF2 search for a saddle and its ends in our DFT code, with the learned potential PET-MAD choosing the steps, 2 runs (90 atoms): 403 to 638 s each on 16 vCPUs (AMD EPYC, Intel Xeon).", "rev-vdW-DF2 relaxation of a slab in our DFT code (84 atoms): 34 s on 16 vCPUs (Intel Xeon).", "rev-vdW-DF2 single point on a slab in our DFT code, with a search for lower electronic states, 3 runs (84 to 90 atoms): 63 to 272 s each on 16 vCPUs (AMD EPYC, Intel Xeon).", "r²SCAN+rVV10 single point on a slab in our DFT code, with a search for lower electronic states, 2 runs (84 to 90 atoms): 99 to 475 s each on 16 vCPUs (AMD EPYC, Intel Xeon).", "optB88-vdW single point on a slab in our DFT code, with a search for lower electronic states, 2 runs (84 to 90 atoms): 36 to 56 s each on 16 vCPUs (AMD EPYC).", "RPBE single point on a slab in our DFT code, with a search for lower electronic states, 2 runs (84 to 90 atoms): 31 to 65 s each on 16 vCPUs (AMD EPYC, Intel Xeon).", "searches for saddles and their ends with a learned potential, and not DFT (90 atoms): 15 s on one shared H100.", "rev-vdW-DF2 force constants of an adsorbate by finite differences in our DFT code (90 atoms): 580 s on 16 vCPUs (Intel Xeon)."]}